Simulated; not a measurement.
{"formula": "Sr8AgZn2", "space_group": "C2/m", "property": "electric field gradients and quadrupole couplings", "method": {"name": "r²SCAN", "program": "dft", "known_error": "In our tests on 74 crystals, none a known magnet or with a U, 83 quadrupole couplings lay typically 10% from the measured ones, but small ones can be far off, and in four salts with nearly degenerate d orbitals Fe's Mössbauer splittings were mostly 1.6 to 3 times too large."}, "notes": ["The gradients are for atoms at rest. Vzz is the tensor's principal value of largest size. A coupling is the size of eQVzz/h, for the isotope's tabulated quadrupole moment Q (Stone, IAEA, INDC(NDS)-0833, 2021). A site's number counts its element's sites in the structure's order.", "The gradients are those of the magnetic state, whose order, uneven filling of the orbitals or slight distortion can give a site a gradient or an asymmetry that the structure's symmetry forbids. Where it makes a site's atoms differ, the largest is given. An NQR line leaves out the hyperfine field of that order, which would split it."], "caution": "Some of these results are doubtful; see the notes after them.", "values": {"sites": {"Sr1": {"Vzz_1e21_V_per_m2": -2.52, "asymmetry": 0.24, "isotope": "87Sr", "quadrupole_coupling_size_MHz": 18.6, "highest_NQR_line_MHz": 3.09}, "Sr2": {"Vzz_1e21_V_per_m2": -1.21, "asymmetry": 0.06, "isotope": "87Sr", "quadrupole_coupling_size_MHz": 8.93, "highest_NQR_line_MHz": 1.49}, "Sr3": {"Vzz_1e21_V_per_m2": -0.16, "asymmetry": 0.18, "isotope": "87Sr", "quadrupole_coupling_size_MHz": 1.17, "highest_NQR_line_MHz": 0.194}, "Sr4": {"Vzz_1e21_V_per_m2": 1.96, "asymmetry": 0.43, "isotope": "87Sr", "quadrupole_coupling_size_MHz": 14.5, "highest_NQR_line_MHz": 2.37}, "Ag": {"Vzz_1e21_V_per_m2": 4.19, "asymmetry": 0.36}, "Zn": {"Vzz_1e21_V_per_m2": -1.83, "asymmetry": 0.59, "Vzz_axis": "along b", "isotope": "67Zn", "quadrupole_coupling_size_MHz": 5.39, "highest_NQR_line_MHz": 1.53}}}, "structure": {"cell": {"a": 20.833, "b": 5.603, "c": 7.895, "beta": 105.73}, "sites": [["Sr", "4i", 0.0914, 0, 0.4397], ["Sr", "4i", 0.168, 0, 0.9698], ["Sr", "4i", 0.2911, 0, 0.6707], ["Sr", "4i", 0.4629, 0, 0.2014], ["Ag", "2a", 0, 0, 0], ["Zn", "4i", 0.3129, 0, 0.279]], "relaxed_in": "r²SCAN", "starting_structure": "a calculated one from the Alexandria database"}, "ground_state": {"method": "r²SCAN", "program": "dft", "energy_above_hull_meV_per_atom": 57, "magnetic_order": "antiferromagnetic"}, "notes_on_the_results": {"notes": ["At Sr1, Sr2, Sr3, Sr4 and Ag, a coarser mesh of k-points may change the gradient by up to a quarter, or by 0.04 × 10²¹ V/m² where it is small.", "The remaining notes are on the crystal's structure and ground state.", "Only some starts reach its moments, and DFT often gives such a metal moments that the real one lacks, so this one's may not be real."]}, "run_times": {"this_property": ["r²SCAN single point with electric field gradients, 2 runs (22 atoms, spin-polarised): 3.8 min (120 k-points) and 6.2 min (225 k-points) on 16 vCPUs (AMD EPYC)."]}}